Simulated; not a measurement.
{"material": "amorphous Nb₅₃Ti₄₇ oxide", "nominal_atomic_percent": {"Nb": 16.23, "O": 69.37, "Ti": 14.4}, "how_its_cells_were_made": "The learned potential PET-MAD-S 1.6 cooled 6 melts of about 98 atoms (starting temperature 3100 to 3800 K) at 69 to 84 K/ps, with its pressure corrected to DFT's, to 45% of their starting temperature, and then to 300 K in a few ps. VASP, in r²SCAN+rVV10 without spin, then relaxed each glass's atoms and volume at 0 K. Springs kept the hot anions from pairing. So fast a quench leaves more disorder than a real glass has, and the composition may really crystallise or unmix.", "cell": "Number 2 of 6. One cell's values scatter about the glass's.", "atoms_in_the_cell": {"Nb": 16, "O": 68, "Ti": 14}, "structure": {"method": "A learned potential's quench, last relaxed in r²SCAN+rVV10 by our DFT code.", "cubic_cell_side_angstrom": 10.904, "positions_angstrom": {"Nb": [[5.88, 7.52, 0.56], [3.97, 1.89, 7.34], [2.45, 7.43, 7.84], [2.78, 4.35, 9.26], [1.09, 9.91, 5.56], [9.35, 1.51, 6.06], [3.65, 6.62, 3.34], [6.22, 4.73, 4.99], [9.45, 6.55, 8.38], [6.29, 1.18, 4.82], [7.4, 9.7, 7.51], [2.2, 3.5, 1.95], [1.61, 3.69, 6.57], [1.14, 9.15, 10.24], [7.36, 4.39, 1.36], [0.47, 1.21, 8.56]], "O": [[3.27, 6.17, 9.05], [2.11, 2.21, 8.43], [1.01, 8.2, 6.21], [10.38, 6.84, 3.98], [4.72, 5.71, 4.64], [2.91, 8.93, 9.46], [0.35, 9.43, 3.76], [5.87, 10.24, 4.4], [2.15, 4.2, 0.13], [8.16, 0.96, 4.2], [7.75, 10.07, 2.4], [10.3, 2.32, 4.55], [4.21, 6.82, 1.63], [4.74, 0.6, 5.99], [3.9, 0.3, 8.36], [5.71, 2.46, 7.64], [8.86, 4.06, 0.03], [10.44, 2.03, 10.01], [10.11, 9.33, 10.39], [4.24, 3.01, 9.76], [10.34, 6.17, 6.78], [2.8, 10.13, 4.87], [3.64, 8.55, 6.92], [7.85, 5.79, 4.8], [1.95, 7.28, 3.77], [10.11, 6.19, 10.1], [5.19, 8.12, 9.94], [9.91, 0.46, 2.4], [10.89, 2.55, 6.98], [8.85, 5.64, 1.99], [7.63, 8.26, 0.14], [6.61, 4.3, 3.01], [8.73, 2.68, 2.1], [6.13, 8.91, 6.56], [6.69, 2.65, 0.58], [3.48, 3.92, 7.4], [1.49, 1.97, 2.76], [1.25, 0.05, 9.91], [2.22, 6.06, 6.54], [2.59, 2.26, 5.88], [7.52, 0.42, 6.43], [2.83, 4.82, 3.05], [8.25, 8.62, 4.37], [6.1, 1.36, 2.9], [1.48, 8.86, 1.15], [8.06, 3.01, 6.18], [8.23, 5.21, 8.32], [0.57, 6.4, 1.51], [9.66, 8.54, 2.12], [10.07, 10.66, 5.38], [1.2, 10.83, 7.17], [0.88, 4.57, 5.07], [3.85, 2.63, 1.52], [5.45, 9.1, 1.61], [1.14, 4.51, 8.38], [5.56, 2.92, 5.0], [9.66, 0.61, 7.78], [7.91, 2.44, 8.95], [8.23, 0.51, 0.35], [6.88, 7.23, 2.61], [6.35, 5.59, 0.37], [4.66, 0.27, 10.89], [0.18, 3.77, 1.73], [8.59, 8.23, 8.02], [6.42, 10.21, 8.95], [6.16, 4.9, 6.83], [0.8, 7.81, 8.78], [4.62, 8.21, 4.09]], "Ti": [[10.26, 5.25, 0.82], [9.41, 9.98, 3.66], [8.77, 9.53, 0.67], [4.42, 9.54, 5.5], [10.53, 2.17, 2.8], [7.22, 3.61, 7.69], [8.7, 2.24, 10.49], [4.91, 2.06, 0.22], [7.76, 1.11, 2.18], [0.56, 7.92, 2.49], [8.52, 6.92, 3.6], [4.57, 10.01, 9.53], [6.32, 8.91, 3.14], [0.6, 6.38, 5.38]]}}, "density": {"method": "The volume that VASP's r²SCAN+rVV10 gave after the learned potential's quench.", "known_error": "It was 4% from the measured density (root mean square) in 45 oxide glasses and dense films.", "g_per_cm3": 4.16}, "thermal_conductivity": {"method": "Calculated by the harmonic theory of Allen and Feldman, in r²SCAN+rVV10 without spin, by our plane-wave PAW DFT code. That relaxed the cell's atoms again at its volume, to 0.003 eV/Å, and found its force constants by perturbation theory, at 500 eV and Γ. They were interpolated to 4×4×4 wavevectors, with the long-ranged forces of the Born charges. A mode's diffusivity sums its couplings to the others by the heat flux, and we gave that sum's delta function a Gaussian's standard deviation of 1.2 meV, which is four spacings of the lower half of the modes. The modes have Bose–Einstein statistics, and the structure is frozen at every temperature. Anharmonicity, the long free paths of sound waves, any electrons' heat and a film's interfaces are left out.", "known_error": "It usually reads low, and it failed its check on films. For about 55 bulk oxide glasses at room temperature, it gave a median 0.8 of the measured value, and 0.65 to 1.1 for eight in ten. About a quarter of those were measured as diffusivities, which we multiplied by our own heat capacities. For 19 oxide and nitride films the median was 0.8 too, but that range was 0.5 to 1.6, and it predicted the changes between one laboratory's films no better than assuming none. In–Zn and In–Ga–Zn oxides read 0.45 to 0.75, and no oxide of Hf or Zr could be checked. Other temperatures are nearly unchecked, and the cold values can be much lower still, as Si₃N₄'s was at 100 K.", "cautions": ["Some of these results are doubtful; see the notes after them."], "at_300_k_w_per_m_k": 0.907, "along_x_y_and_z_at_300_k_w_per_m_k": [0.887, 0.918, 0.915], "by_temperature_w_per_m_k": {"100 K": 0.448, "150 K": 0.624, "200 K": 0.75, "250 K": 0.841, "300 K": 0.907, "400 K": 0.991, "500 K": 1.04, "600 K": 1.07}, "notes_on_the_results": {"cautions": ["In this cell, some interpolated modes away from Γ are imaginary, and are left out."]}}, "dielectric_response": {"method": "Perturbation theory in r²SCAN+rVV10 by our DFT code, on a shifted 2×2×2 mesh, with the ions' part from the harmonic modes at Γ. One soft mode can dominate that part in a cell.", "known_error": "These weren't themselves checked against measurements. In 356 oxide cells both constants were a median 2% above those of a method in VASP, whose static constant erred by about 25% against measured oxides. That one was 1.6 to 1.8 times too high for five of nine films with much La or Zr, and only 0.4 to 0.6 of the four highest measured constants, those of Nb₂O₅, SrTa₂O₆, LaLuO₃ and a bismuth borate.", "electronic_dielectric_constant": 4.92, "static_dielectric_constant": 24.9, "mean_born_charges_e": {"Nb": 6.3, "O": -2.58, "Ti": 5.33}}, "run_times": ["r²SCAN+rVV10 relaxation, perturbation theory with a field and Allen–Feldman sums in our DFT code (98 atoms): 557 s on 16 vCPUs (AMD EPYC)."]}